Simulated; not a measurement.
{"formula": "Ca3IrO6", "space_group": "R-3", "property": "quasiparticle band gap", "method": {"name": "G₀W₀ from r²SCAN, without phonons or spin–orbit coupling", "program": "VASP 6.6.1", "known_error": "We have no test on such magnets, and in our tests on 16 magnetic insulators of 3d metals, G₀W₀ from r²SCAN missed the measured gap, mostly an optical one, by 0.35 eV on average and by 1.1 at worst, and was usually too narrow. Our tests of G₀W₀ on magnets broadened the response by 0.4 eV, and not by 0.1 as here, and didn't use VASP's spectral method."}, "notes": ["The least direct gap is taken within one spin.", "Spin–orbit coupling on Ir could move the gap by tenths of an eV or more, either way.", "VASP gives the quasiparticle levels, in the ground state's magnetic order, and our own scripts extrapolate them in k-points and basis and interpolate them between k-points.", "Coordinates of k are in the reciprocal axes of the conventional cell.", "The remaining notes are on the crystal's structure and ground state.", "The magnetic orders were compared without spin–orbit coupling, which is strong on Ir, and can change which is lowest.", "r²SCAN can choose the wrong magnetic order, or give one to a crystal that really has none."], "caution": "Some of these results are doubtful; see the notes after them.", "values": {"band_gap_eV": 2.07, "gap_type": "indirect, but nearly direct", "valence_top_at": "zone-boundary point k = (0.5, 0, 0.5)", "conduction_bottom_at": "zone-boundary point k = (0, 1, 0.5)", "least_direct_gap_eV": 2.09, "least_direct_gap_at": "zone-boundary point k = (0.5, 0, 0.5)", "numerical_error_eV": 0.06, "band_gap_with_spin_orbit_eV": null, "band_gap_in_r²SCAN_eV": 1.04, "distance_between_the_two_spins'_valence_tops_eV": 0.1, "distance_between_the_two_spins'_conduction_bottoms_eV": 0.09, "quasiparticle_weight_at_valence_top": 0.68, "quasiparticle_weight_at_conduction_bottom": 0.69}, "structure": {"cell": {"a": 9.363, "c": 10.912}, "sites": [["Ca", "18f", 0.042, 0.2697, 0.204], ["Ir", "3a", 0, 0, 0], ["Ir", "3b", 0, 0, 0.5], ["O", "18f", 0.027, 0.1786, 0.8956], ["O", "18f", 0.027, 0.1861, 0.4034]], "relaxed_in": "r²SCAN", "starting_structure": "a calculated one from the Open Quantum Materials Database"}, "ground_state": {"method": "r²SCAN", "program": "our DFT code", "energy_above_hull_meV_per_atom": 0, "band_gap_eV": 1.04, "band_gap_with_spin_orbit_eV": 0.85, "magnetic_order": "ferrimagnetic"}, "notes_on_the_results": {"notes": ["Both edges belong to the spin of the negative moments.", "Other k-points, in another valley or along a flat band, lie so near an edge in energy that whether the gap is direct is too close to tell.", "The valence top of the spin of the negative moments lies 0.10 eV above the other spin's, and the conduction bottom of the spin of the negative moments lies 0.09 eV below the other spin's. So either spin may have the conduction bottom, whichever is named here. The two bottoms lie 0.06 eV apart in r²SCAN.", "By their charge within the atoms' spheres, the states at the top are 44% O p and 37% Ir d, and those at the bottom 52% Ir d and 26% O p. In these runs r²SCAN's own gap is 1.04 eV. The electrons' permittivity ε∞, in the RPA on r²SCAN's orbitals, is 4.8 on the finest mesh, and 4.3 on the one before. The quasiparticles' weights Z are 0.68 at the top and 0.69 at the bottom.", "Convergence: meshes of 4 and 8 k-points, with the screening and the empty bands cut off at 100 eV, put the two edge states 2.14 eV apart. Extrapolating the mesh changes that by 0.00 eV, and extrapolating the basis by −0.07 eV. These steps are numerical, and only their sum is G₀W₀'s gap. The basis's effect was found on a coarse mesh, with cutoffs of up to 320 eV, and carried to these states by a fit on their orbitals. The gap's numerical error is about ±0.06 eV, mostly from the basis. The error of the conduction bottoms' distance is about ±0.06 eV.", "With spin–orbit coupling and the spins along c, the gap is 1.79 eV and the two spins' conduction bottoms lie 0.19 eV apart. The shifts are those of like states in self-consistent r²SCAN+U, at the edges' k-points and others near them in energy. That run has a U of 4 eV, starts from the collinear filling of the d orbitals, and tries no other. These values with the coupling are unsure, since on Ir the coupling may be strong enough to reorder a shell or to bring another level to the gap, which such shifts would miss.", "The main G₀W₀ runs broaden the response by 0.1 eV, on 512 frequencies, and find the self-energy by VASP's spectral method, with their GW step on an unpatched build. Those for the basis's effect, of which only the differences are used, broaden it by 0.4 eV, on 128, without that method. The numerical error has no term for either broadening, which can leave the gap too wide where the starting gap is narrow.", "The numerical error leaves out that of the integral over frequency in the basis's runs, which is least accurate for empty d levels.", "The remaining notes are on the crystal's structure and ground state.", "Its opposed Ir moments are equal, as in an antiferromagnet, and it counts as ferrimagnetic only because no symmetry relates their sites."]}, "run_times": {"this_property": ["VASP, G₀W₀@r²SCAN quasiparticle energies with their ground state, 3 runs (20 atoms, 704 bands, 100 eV screening cutoff, spin-polarised): from 3.1 min (1 k-point) to 23 min (2×2×2 k-mesh) on 16 vCPUs, summing to 36 min.", "VASP, G₀W₀@r²SCAN quasiparticle energies with their ground state, 2 runs (20 atoms, 1 k-point, spin-polarised): 13 min (2,720 bands, 260 eV screening cutoff) and 25 min (3,680 bands, 320 eV screening cutoff) on 32 vCPUs (Intel Xeon).", "VASP, r²SCAN+U band energies with and without spin–orbit coupling, including ground states in r²SCAN and r²SCAN+U (20 atoms, 1 k-point, spin-polarised): 6.2 min on 16 vCPUs (Intel Xeon).", "Together these used 32 vCPU-hours."]}}